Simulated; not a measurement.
{"formula": "Ba2Au7Zn12", "space_group": "P-6", "property": "Bader charges", "method": {"name": "r²SCAN, with Bader's analysis of the density", "program": "our DFT code", "known_error": "In our tests on over 100 crystals, our DFT code's and VASP's mean charges of an element differed by 0.01 e in the median, and by about 0.3 e at most, in perchlorates, where our DFT code's match a calculation with all the electrons."}, "notes": ["Sites are numbered by element in the order of the structure's list, and are given only where an element's atoms differ by 0.05 e or more.", "A Bader charge is not an oxidation state: in a salt it's usually smaller, and in an alloy it also counts how the atoms share the space.", "Our own script averages the atoms' charges, and gives any maximum of the density on a bond between two like atoms of a non-metal or metalloid to those atoms.", "Electrons between the atoms, as in an electride, count as an atom's unless the density has a maximum there.", "The values leave out spin–orbit coupling."], "values": {"mean_charges_e": {"Ba": 1.28, "Au": -0.97, "Zn": 0.35}, "charges_of_unlike_sites_e": {"Au1": -0.92, "Au2": -0.92, "Au3": -1.03, "Zn1": 0.29, "Zn2": 0.39, "Zn3": 0.3, "Zn4": 0.42}, "mean_basin_volumes_Å3": {"Ba": 24.8, "Au": 24.2, "Zn": 14.3}}, "structure": {"cell": {"a": 10.149, "c": 4.377}, "sites": [["Ba", "1a", 0, 0, 0], ["Ba", "1d", "1/3", "2/3", 0.5], ["Au", "1e", "2/3", "1/3", 0], ["Au", "3j", 0.0213, 0.456, 0], ["Au", "3k", 0.2556, 0.2508, 0.5], ["Zn", "3j", 0.149, 0.7636, 0], ["Zn", "3j", 0.379, 0.2142, 0], ["Zn", "3k", 0.0112, 0.2876, 0.5], ["Zn", "3k", 0.5631, 0.4189, 0.5]], "relaxed_in": "r²SCAN", "starting_structure": "a calculated one from the Alexandria database"}, "ground_state": {"method": "r²SCAN", "program": "our DFT code", "energy_above_hull_meV_per_atom": 44, "magnetic_order": "none"}, "run_times": {"this_property": ["Our DFT code, r²SCAN single point with Bader charges (21 atoms, 275 k-points): 71 s on 16 vCPUs (Intel Xeon)."]}}